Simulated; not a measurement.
{"formula": "Bi2ZnO4", "space_group": "C2/m", "property": "Seebeck coefficient against doping and temperature", "of": {"carriers": "electrons"}, "method": {"name": "Boltzmann equation at a constant relaxation time, on HSE06's bands with spin–orbit coupling, as our own script fitted them to its levels and r²SCAN's", "program": "The DFT code and BoltzTraP2 26.3.1", "known_error": "In our only tests with gaps over 1 eV in r²SCAN, on three oxides and TiCoSb, whose gaps reach 2.2 eV, it fell short of all 14 measured coefficients, typically by a third. Our checks add no k-points between the lines that a note describes, so a value can occasionally be off by several times what they show, above all where many bands cross near an edge, as in a supercell."}, "notes": ["Each mass is that of one parabolic band with as many electrons and the same conductivity or Seebeck coefficient.", "The values without an axis are for grains of all orientations side by side. In so low a symmetry the axes are the conductivity's principal ones, which are found anew at each doping and temperature.", "While one sign of carrier conducts, the coefficient depends on how the relaxation time changes with energy, and not on its length. The second set of values has scattering in proportion to the density of states, which in doped crystals missed measurements by more, nearly always falling short, and sometimes had the wrong sign.", "The highest power factor is sought among the dopings of 10¹⁷ to 10²¹ per cm³ that give the coefficient the carriers' own sign, and leave the Fermi level within 0.5 eV of the gap.", "Doping only moves the Fermi level in the static crystal's bands, which is crude at 10²¹ per cm³. Phonon drag and polarons are left out, and whether the crystal can be so doped or so heated isn't calculated.", "The remaining notes are on the crystal's structure and ground state.", "The gap of an oxide of Zn, Cd, In or tetravalent Sn in r²SCAN+rVV10 is often half the real one.", "With spin–orbit coupling a gap in r²SCAN+rVV10 is usually too narrow, so it needn't be nearer the real one than the gap without."], "caution": "The crystal's structure or ground state is in some doubt; see the notes after the results.", "values": {"net_doping_per_cm3": [1e+18, 1e+19, 1e+20, 1e+21], "seebeck_coefficient_microvolt_per_K": {"300 K": [-484, -290, -117, -24], "600 K": [-572, -375, -186, -49], "900 K": [-623, -425, -232, -71]}, "seebeck_coefficient_with_scattering_by_density_of_states_microvolt_per_K": {"300 K": [-429, -236, -76, -16], "600 K": [-524, -327, -147, -32], "900 K": [-580, -383, -194, -48]}, "seebeck_coefficient_by_axis_microvolt_per_K": {"best conducting": {"300 K": [-491, -296, -126, -23], "600 K": [-583, -385, -196, -48], "900 K": [-631, -433, -239, -71]}, "second": {"300 K": [-479, -284, -107, -26], "600 K": [-560, -362, -173, -51], "900 K": [-612, -414, -222, -71]}, "third": {"300 K": [-474, -279, -107, -24], "600 K": [-560, -362, -174, -49], "900 K": [-611, -413, -221, -72]}}, "conductivity_over_relaxation_time_1e18_per_ohm_m_s": {"300 K": [0.053, 0.52, 4.9, 37], "600 K": [0.047, 0.47, 4.4, 36], "900 K": [0.043, 0.43, 4.2, 35]}, "conductivity_over_relaxation_time_by_axis_1e18_per_ohm_m_s": {"best conducting": {"300 K": [0.081, 0.81, 8.0, 68], "600 K": [0.078, 0.78, 7.6, 67], "900 K": [0.075, 0.75, 7.3, 65]}, "second": {"300 K": [0.052, 0.51, 4.7, 30], "600 K": [0.043, 0.43, 3.9, 29], "900 K": [0.037, 0.37, 3.5, 28]}, "third": {"300 K": [0.025, 0.24, 2.1, 12], "600 K": [0.02, 0.2, 1.8, 12], "900 K": [0.017, 0.17, 1.6, 12]}}, "fermi_level_above_the_conduction_band_bottom_eV": {"300 K": [-0.08, -0.02, 0.07, 0.35], "600 K": [-0.22, -0.1, 0.04, 0.35], "900 K": [-0.38, -0.2, 0.0, 0.34]}, "conductivity_mass_in_electron_masses": {"300 K": [0.54, 0.54, 0.57, 0.76], "600 K": [0.6, 0.6, 0.63, 0.78], "900 K": [0.65, 0.66, 0.68, 0.81]}, "seebeck_mass_in_electron_masses": {"300 K": [0.93, 0.94, 0.94, 0.8], "600 K": [0.92, 0.92, 0.92, 0.82], "900 K": [0.91, 0.91, 0.91, 0.81]}, "highest_power_factor_over_relaxation_time_1e10_W_per_m_K2_s": {"300 K": 7.0, "600 K": 16, "900 K": 26}, "doping_at_that_power_factor_per_cm3": {"300 K": 7e+19, "600 K": 2e+20, "900 K": 3e+20}, "seebeck_coefficient_at_that_power_factor_microvolt_per_K": {"300 K": -143, "600 K": -155, "900 K": -153}, "gap_of_these_bands_eV": 2.7}, "structure": {"cell": {"a": 10.201, "b": 3.371, "c": 13.038, "beta": 112.34}, "sites": [["Bi", "4i", 0.2123, 0, 0.3657], ["Bi", "4i", 0.3422, 0, 0.1346], ["Zn", "2a", 0, 0, 0], ["Zn", "2c", 0, 0, 0.5], ["O", "4i", 0.0098, 0, 0.8529], ["O", "4i", 0.1547, 0, 0.6522], ["O", "4i", 0.3411, 0, 0.9696], ["O", "4i", 0.3744, 0, 0.53]], "relaxed_in": "r²SCAN+rVV10", "starting_structure": "a guess, made by putting other elements into a structure that a learned potential had relaxed, and scaling its cell"}, "ground_state": {"method": "r²SCAN+rVV10", "program": "dft", "energy_above_hull_meV_per_atom": 84, "magnetic_order": "none"}, "notes_on_the_results": {"notes": ["The bands are r²SCAN's, corrected by a fit to HSE06's own levels at 39 k-points. Near the edges the fit misses a point that is left out of it by about 5 meV, on average.", "The bands have a gap of 2.70 eV, against a gap of 1.96 eV in r²SCAN with spin–orbit coupling.", "The sums count the calculated bands' states within 1.2 eV of the band edges, with BoltzTraP2's limit on the Fermi function's argument (fd._FD_XMAX) set to 60. For the second set, our script finds the mean squared velocity at each energy in bins of 0.005 meV, on up to eight randomly shifted k-meshes.", "BoltzTraP2 interpolated the bands from 2,323 k-points that symmetry leaves distinct, and misses further points near the edges by about 1 meV. The crystal's lattice planes lie up to 12.1 Å apart, so each k-point near a band edge was put on a line of 16 across the zone, at right angles to those planes. As a check, the sums were repeated with lines of half as many, and with a Fourier series that is smoother from one line to the next, each time with other random shifts. That changes the given tables of Seebeck coefficients and conductivities by 2% or less, with a coefficient's size taken as at least 86 μV/K and at most 500.", "The remaining notes are on the crystal's structure and ground state.", "The crystal's relaxation moved far from the starting structure.", "Another structure of this formula, one built by analogy with a form of ZnSb₂O₄, in space group P4_2/mbc, lies 30 meV per atom below the crystal."]}, "run_times": {"this_property": ["r²SCAN single point (14 atoms, 64 k-points): 7 s on 4 vCPUs (AMD EPYC).", "r²SCAN single point (14 atoms, 225 k-points): 6 s on 16 vCPUs (AMD EPYC).", "r²SCAN single point with band energies (14 atoms, 64 k-points, bands at 104 k-points): 7 s on 16 vCPUs (AMD EPYC).", "r²SCAN single point with band energies (14 atoms, 64 k-points, bands at 17 k-points): 10 s on 4 vCPUs (AMD EPYC).", "r²SCAN+SOC single point with band energies, 6 runs (14 atoms, 64 k-points): from 11 s (bands at 9 k-points) to 35 s (bands at 110 k-points) on 16 vCPUs (AMD EPYC), summing to 2.4 min.", "Gaussian-process model of a hybrid's correction to the bands, 3 runs: 1 s each on 4 vCPUs (AMD EPYC), summing to 3 s.", "HSE06+SOC single point with band energies, 2 runs (14 atoms, 25 k-points, light settings): 75 s (bands at 12 k-points) and 1.8 min (bands at 18 k-points) on 16 vCPUs (AMD EPYC).", "r²SCAN+SOC single point with band energies, 18 runs (14 atoms, 64 k-points, bands at 114 k-points): 27 to 82 s each on 16 vCPUs (Intel Xeon), summing to 14 min.", "BoltzTraP2, band interpolation and Boltzmann transport, 3 runs (14 atoms, 9 bands): from 21 s (1,167 irreducible k-points) to 73 s (2,323 irreducible k-points) on 4 vCPUs (AMD EPYC), summing to 2.4 min.", "Together these used 5.3 vCPU-hours."]}}